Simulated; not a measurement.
{"formula": "BaV3O8", "space_group": "P-1", "property": "phonon spectrum", "method": {"name": "harmonic phonons by finite displacements in r²SCAN+U", "program": "The DFT code for the forces and phonopy 4.13 for the dynamical matrices, with our own scripts for the force constants, their interpolation and the sums", "known_error": "In our tests of r²SCAN on magnetic insulators, mostly with a U, the highest optical frequency at Γ, without any longitudinal shift, was typically 1% from the measured one and at worst 35% (17 crystals), and the entropy, which lacks the spins' part, up to 22% too low (4). Those tests had phonopy's usual interpolation, and not this one, which hasn't been tested against measurement. It's least sure for the softest sound waves, which it can make too stiff or too soft, and so for the displacements, above all in layers, chains or molecules."}, "notes": ["The force constants are from frozen waves at 8 distinct wavevectors, on a superlattice that is at least 10 Å across.", "The LO–TO splitting is from Born charges and ε∞ found by perturbation theory with PBEsol+U, on the crystal as relaxed in PBEsol+U, with a U of 2.4 eV on V, so the longitudinal modes and the highest frequency are less sure than the rest.", "The optical frequencies at Γ are without the shift of the longitudinal modes.", "The sums over the modes are given whether or not the crystal survives to each temperature, and leave out anharmonicity, thermal expansion and the spins' part.", "An instability between the calculated wavevectors could be missed, as could a weak one to a uniform strain.", "The Debye temperature is that of a Debye spectrum with the same mean frequency, and can lie far from the usual one, which rests on the sound waves.", "Wavevectors q are in the reciprocal axes of the conventional cell.", "The remaining notes are on the crystal's structure and ground state.", "r²SCAN+U can choose the wrong magnetic order, or give one to a crystal that really has none.", "A U can give moments to a compound with one d electron that really has none, as it does the metal SrVO₃, and VO₂, whose ions really pair.", "With a U, an order of the d orbitals can distort a crystal far more than it really does."], "caution": "Some of these results are doubtful; see the notes after them.", "structure": {"cell": {"a": 5.028, "b": 5.046, "c": 7.808, "alpha": 89.72, "beta": 71.23, "gamma": 60.32}, "sites": [["Ba", "1a", 0, 0, 0], ["V", "1g", 0, 0.5, 0.5], ["V", "2i", 0.4769, 0.7651, 0.2842], ["O", "2i", 0.1216, 0.758, 0.3437], ["O", "2i", 0.2156, 0.5245, 0.6477], ["O", "2i", 0.3642, 0.3169, 0.9441], ["O", "2i", 0.4076, 0.1292, 0.3394]], "relaxed_in": "r²SCAN+U (U = 1 eV on V)", "starting_structure": "a calculated one from the Alexandria database"}, "values": {"has_imaginary_modes": false, "highest_frequency_cm-1": 958, "optical_frequencies_at_gamma_cm-1": [71, 81, 89, 136, 142, 159, 172, 179, 211, 212, 228, 237, 254, 303, 314, 343, 351, 373, 378, 398, 427, 431, 436, 443, 476, 675, 685, 750, 767, 805, 886, 907, 943], "highest_longitudinal_frequency_at_gamma_cm-1": 951, "frequencies_at_zone_boundary_cm-1": {"q = (1/2, 0, 0)": [42, 63, 67, 88, 115, 122, 151, 157, 164, 171, 187, 208, 211, 232, 245, 262, 266, 319, 330, 336, 344, 369, 400, 401, 431, 446, 485, 516, 718, 764, 779, 802, 832, 898, 916, 939], "q = (0, 1/2, 1/2)": [47, 61, 66, 91, 125, 127, 148, 152, 154, 173, 191, 217, 224, 228, 240, 254, 276, 292, 310, 350, 359, 372, 396, 424, 427, 435, 446, 511, 705, 721, 770, 825, 832, 901, 916, 933], "q = (1/2, 1/2, 1/2)": [49, 59, 72, 86, 121, 126, 146, 147, 152, 186, 200, 206, 216, 221, 236, 246, 283, 303, 309, 328, 364, 370, 401, 416, 431, 435, 479, 499, 692, 699, 782, 834, 842, 901, 917, 941], "q = (1/2, 1/2, 0)": [51, 64, 82, 97, 110, 128, 142, 145, 174, 179, 197, 204, 210, 220, 229, 255, 280, 309, 314, 336, 360, 371, 400, 404, 428, 434, 482, 490, 691, 702, 789, 828, 847, 909, 915, 931], "q = (0, 1/2, 0)": [53, 66, 78, 103, 110, 133, 145, 150, 170, 173, 190, 208, 212, 226, 236, 269, 273, 290, 322, 349, 353, 369, 396, 417, 429, 430, 460, 499, 704, 729, 772, 817, 842, 909, 914, 925], "q = (1/2, 0, 1/2)": [55, 67, 78, 95, 110, 128, 149, 152, 160, 178, 189, 201, 205, 234, 242, 261, 269, 323, 334, 337, 341, 370, 398, 400, 426, 445, 495, 506, 712, 764, 780, 816, 837, 907, 916, 925], "q = (0, 0, 1/2)": [57, 58, 66, 69, 75, 79, 118, 122, 177, 183, 188, 198, 205, 230, 243, 258, 307, 322, 349, 355, 362, 371, 399, 432, 435, 436, 439, 523, 675, 693, 751, 767, 871, 886, 944, 958]}, "dispersion_cm-1": {"(ζ, 0, 0)": {"ζ = 0": [0, 0, 0, 71, 83, 92, 136, 142, 164, 175, 179, 211, 228, 228, 250, 282, 310, 329, 351, 370, 373, 378, 398, 430, 436, 443, 471, 508, 675, 735, 763, 767, 876, 886, 921, 943], "ζ = 1/4*": [52, 59, 68, 74, 86, 112, 134, 147, 164, 177, 187, 204, 225, 236, 253, 261, 278, 327, 338, 352, 366, 379, 390, 422, 431, 445, 476, 509, 702, 753, 773, 773, 855, 899, 922, 938], "ζ = 1/2": [42, 63, 67, 88, 115, 122, 151, 157, 164, 171, 187, 208, 211, 232, 245, 262, 266, 319, 330, 336, 344, 369, 400, 401, 431, 446, 485, 516, 718, 764, 779, 802, 832, 898, 916, 939]}, "(0, ζ, 0)": {"ζ = 0": [0, 0, 0, 72, 86, 90, 136, 142, 163, 173, 179, 211, 228, 235, 244, 285, 306, 314, 351, 373, 374, 378, 398, 427, 436, 443, 475, 483, 675, 708, 767, 797, 875, 886, 911, 943], "ζ = 1/4*": [45, 54, 63, 82, 93, 109, 138, 156, 164, 175, 193, 198, 212, 246, 254, 265, 290, 291, 340, 361, 370, 378, 393, 418, 431, 440, 461, 490, 695, 717, 768, 804, 856, 905, 914, 931], "ζ = 1/2": [53, 66, 78, 103, 110, 133, 145, 150, 170, 173, 190, 208, 212, 226, 236, 269, 273, 290, 322, 349, 353, 369, 396, 417, 429, 430, 460, 499, 704, 729, 772, 817, 842, 909, 914, 925]}, "(0, 0, ζ)": {"ζ = 0": [0, 0, 0, 81, 86, 112, 136, 142, 160, 172, 179, 211, 213, 228, 242, 258, 303, 314, 343, 351, 373, 378, 398, 428, 431, 436, 443, 522, 675, 692, 750, 767, 868, 886, 943, 951], "ζ = 1/4*": [33, 35, 41, 78, 81, 103, 128, 129, 169, 181, 183, 197, 219, 226, 243, 258, 306, 315, 347, 351, 369, 375, 398, 431, 433, 436, 441, 522, 675, 693, 751, 767, 870, 886, 943, 955], "ζ = 1/2": [57, 58, 66, 69, 75, 79, 118, 122, 177, 183, 188, 198, 205, 230, 243, 258, 307, 322, 349, 355, 362, 371, 399, 432, 435, 436, 439, 523, 675, 693, 751, 767, 871, 886, 944, 958]}}, "density_of_states": {"bin_width_cm-1": 50, "percent_of_modes": [2, 11, 9, 9, 10, 7, 6, 10, 8, 4, 1, 0, 0, 2, 3, 4, 4, 2, 8, 0]}, "mean_frequency_cm-1": 381, "mean_frequency_by_element_cm-1": {"Ba": 70, "V": 364, "O": 426}, "debye_temperature_of_the_mean_frequency_K": 731, "widest_gap_cm-1": 133, "branch_groups": [{"branches": 28, "range_cm-1": [0, 542], "kinetic_energy_percent": {"O": 65, "V": 25, "Ba": 11}}, {"branches": 8, "range_cm-1": [675, 958], "kinetic_energy_percent": {"O": 74, "V": 26}}], "zero_point_energy_meV_per_atom": 70.9, "vibrational_free_energy_meV_per_atom": {"50 K": 71, "100 K": 68, "200 K": 58, "298 K": 40, "600 K": -50, "1000 K": -224}, "vibrational_entropy_J_per_K_mol_atoms": {"50 K": 2.0, "100 K": 6.1, "200 K": 14.2, "298 K": 20.9, "600 K": 35.5, "1000 K": 47.5}, "isochoric_heat_capacity_J_per_K_mol_atoms": {"50 K": 3.7, "100 K": 8.5, "200 K": 15.0, "298 K": 18.5, "600 K": 22.7, "1000 K": 24.1}, "isochoric_specific_heat_at_298_K_J_per_g_K": 0.53, "mean_on_site_force_constant_N_per_m": {"Ba": 54, "V": 608, "O": 235}, "rms_displacement_along_one_axis_at_298_K_Å": {"Ba": 0.12, "V": 0.08, "O": 0.103}, "rms_displacement_along_one_axis_at_0_K_Å": {"Ba": 0.044, "V": 0.04, "O": 0.062}, "rms_displacement_by_axis_at_298_K_Å": {"Ba": {"a": 0.111, "b": 0.113, "c": 0.129}, "V": {"a": 0.074, "b": 0.076, "c": 0.087}, "O": {"a": 0.099, "b": 0.1, "c": 0.109}}}, "ground_state": {"method": "r²SCAN+U", "program": "dft", "energy_above_hull_meV_per_atom": 54, "magnetic_order": "ferromagnetic", "kind_of_order_is_decided_in_this_method": false}, "notes_on_the_results": {"notes": ["For the interpolation, each force constant, apart from the dipoles' part, which is summed by Ewald's method, is shared among its pair's periodic images, with weights that fall as the seventh power of their distance, and the shares are then adjusted to meet Born and Huang's conditions of rotational invariance and zero stress. That leaves the modes at the superlattice's own wavevectors as they were calculated.", "The zone's boundary is listed only where a wave doubles the cell. The softest mode there has 72% of its kinetic energy on Ba, 16% on O and 12% on V. Ba moves furthest.", "The forces are those of its calculated ferromagnetic order at 0 K.", "Its d or f orbitals are ordered, and how its modes split depends on which of their states the search found.", "The dispersion's lines are in the reciprocal axes of the conventional cell, and run from Γ up to the wave that doubles the primitive cell. A point with * is interpolated, which is least sure for the lowest branches, and can make a real mode imaginary, or an imaginary one real. At ζ = 0 the longitudinal modes have their shift for that direction.", "The remaining notes are on the crystal's structure and ground state.", "The crystal's relaxation began in space group R-3 with 12 atoms in the primitive cell, and didn't keep that symmetry.", "The crystal lies 54 meV per atom above another structure of this formula, one from the Materials Project in space group P2_1/m.", "The magnetic order is undecided, since the lowest states are too close to rank with confidence."]}, "run_times": {"this_property": ["r²SCAN+U single point, 178 runs (spin-polarised): from 18 s (12 atoms, 144 k-points) to 69 s (24 atoms, 72 k-points) on 16 vCPUs, summing to 2.2 h.", "PBEsol+U single point, 4 runs (12 atoms, spin-polarised): from 10 s (32 k-points, light settings) to 15 s (75 k-points) on 4 vCPUs (AMD EPYC), summing to 47 s.", "PBEsol+U search for the lowest filling of the orbitals, 2 runs (12 atoms, 18 k-points, spin-polarised, light settings): 8 to 55 s each on 4 vCPUs (AMD EPYC).", "PBEsol+U relaxation, 2 runs (12 atoms, spin-polarised): 15 s (75 k-points, 10 steps) and 21 s (256 k-points, 2 steps) on 16 vCPUs (AMD EPYC).", "PBEsol+U single point with band energies, 2 runs (12 atoms, 256 k-points, spin-polarised): 18 s (bands at 52 k-points) and 24 s (bands at 195 k-points) on 16 vCPUs (AMD EPYC).", "PBEsol+U DFPT permittivity and Born charges with their ground state (12 atoms, 144 k-points, 288-point k-mesh for the field's response in a reduced basis, 800-point k-mesh for the sum of the electric susceptibility, spin-polarised): 4.0 min on 16 vCPUs (AMD EPYC).", "phonopy, phonon spectrum and thermal properties from given force constants (12 atoms): 6 s on 4 vCPUs (AMD EPYC).", "phonopy, phonon spectrum and thermal properties from given force constants (12 atoms): 50 s on 1 vCPU (Intel Xeon).", "phonopy, phonon density of states from given force constants (12 atoms): 22 s on 1 vCPU (Intel Xeon).", "phonopy, phonon dispersion from given force constants (12 atoms): 1 s on 1 vCPU (Intel Xeon).", "Together these used 36 vCPU-hours."]}}